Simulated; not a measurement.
{"formula": "C7H12N4O3S", "space_group": "P2_1", "property": "band gap", "method": {"name": "HSE06, without phonons or spin–orbit coupling, but for the values that name the coupling", "program": "dft", "known_error": "In our tests on crystals of molecules or rare-gas atoms, HSE06's gap was 2 to 4.6 eV narrower than our G₀W₀'s and 3.8 narrower than one measured band gap, though 0.3 above one edge of absorption."}, "structure": {"cell": {"a": 5.477, "b": 7.229, "c": 12.252, "beta": 93.09}, "sites": [["C", "2a", 0.0452, 0, 0.1341], ["C", "2a", 0.0505, 0.3187, 0.406], ["C", "2a", 0.0609, 0.2999, 0.5185], ["C", "2a", 0.2412, 0.253, 0.3459], ["C", "2a", 0.2616, 0.2125, 0.5728], ["C", "2a", 0.4397, 0.1617, 0.3985], ["C", "2a", 0.4489, 0.1415, 0.5105], ["H", "2a", 0.0736, 0.2449, 0.913], ["H", "2a", 0.0866, 0.8537, 0.435], ["H", "2a", 0.1034, 0.8866, 0.6359], ["H", "2a", 0.1206, 0.2092, 0.723], ["H", "2a", 0.2162, 0.694, 0.837], ["H", "2a", 0.2462, 0.779, 0.0887], ["H", "2a", 0.3217, 0.469, 0.8541], ["H", "2a", 0.3898, 0.0995, 0.7171], ["H", "2a", 0.3965, 0.155, 1.0115], ["H", "2a", 0.3973, 0.5709, 0.4486], ["H", "2a", 0.4134, 0.6073, 0.6481], ["H", "2a", 0.4546, 0.0695, 0.8996], ["O", "2a", 0.0381, 0.4171, 0.1755], ["O", "2a", 0.4315, 0.1877, 0.9361], ["O", "2a", 0.4864, 0.3786, 0.1878], ["N", "2a", 0.0759, 0.8245, 0.1051], ["N", "2a", 0.1791, 0.5576, 0.8449], ["N", "2a", 0.2472, 0.1068, 0.1419], ["N", "2a", 0.2786, 0.1992, 0.6844], ["S", "2a", 0.2455, 0.2995, 0.2058]], "relaxed_in": "r²SCAN+rVV10", "starting_structure": "a measured one from the Crystallography Open Database"}, "values": {"band_gap_eV": 4.22, "gap_type": "direct", "valence_top_at": "Γ", "conduction_bottom_at": "Γ", "least_direct_gap_eV": 4.22, "band_gap_with_spin_orbit_eV": 4.22}, "ground_state": {"method": "r²SCAN+rVV10", "program": "dft", "energy_above_hull_meV_per_atom": 154, "band_gap_eV": 3.39, "magnetic_order": "none"}, "notes_on_the_results": {"notes": ["Spin–orbit coupling doesn't change the gap in r²SCAN on this structure, and so is taken not to change HSE06's.", "The remaining notes are on the crystal's structure and ground state.", "Its volume ends 6% smaller than in the measured structure from which it began. The calculation leaves out thermal and zero-point expansion."]}, "run_times": {"this_property": ["HSE06 single point with band energies (54 atoms, 18 k-points, bands at 6 k-points): 49 s on 16 vCPUs (Intel Xeon).", "r²SCAN single point, 2 runs (54 atoms): 10 s (24 k-points) and 19 s (105 k-points) on 16 vCPUs (AMD EPYC).", "r²SCAN single point with band energies, 2 runs (54 atoms, 24 k-points): 12 s (bands at 5 k-points) and 51 s (bands at 75 k-points) on 16 vCPUs (Intel Xeon).", "r²SCAN+SOC single point with band energies (54 atoms, 24 k-points, with a search for the band edges over many further k-points): 80 s on 16 vCPUs (AMD EPYC).", "Together these used 59 vCPU-minutes.", "Of these, the runs added for a study of the band edges with spin–orbit coupling (methods run: r²SCAN, r²SCAN+SOC) used 46 vCPU-minutes.", "A calculation may also rest on runs that weren't added for it."]}}